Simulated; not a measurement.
{"formula": "K4LiPa3S8", "space_group": "R-3m", "property": "band gap", "method": {"name": "HSE06, without phonons or spin–orbit coupling", "program": "dft", "known_error": "In our tests HSE06 and r²SCAN disagreed on which magnets are half-metals, as on Co₂MnSi and Co₂FeSi, and we have no test of one spin's gap against measurement."}, "notes": ["HSE06 exaggerates a metal's splitting of the spins, and can make a half-metal of one that really has no such gap, or no moments.", "The calculation keeps the crystal's symmetry, so it could miss a gap that needs orbitals or charges to order, or atoms to pair.", "The remaining notes are on the crystal's structure and ground state.", "Few compounds of Pa have been made, so a missing competing phase is likelier than usual.", "A partly filled 5f shell has several states in r²SCAN, and a calculation can end in one that is up to 0.1 eV per atom above the lowest, with another gap and another ranking of the magnetic orders.", "r²SCAN puts the filled 5f levels of protactinium too high and the empty ones too low, which can close a gap, and then makes its magnetic order unreliable.", "r²SCAN+rVV10 can give a metal moments that are too large, or that the real one lacks, and can choose the wrong order."], "caution": "Some of these results are doubtful; see the notes after them.", "structure": {"cell": {"a": 8.071, "c": 21.92}, "sites": [["K", "3a", 0, 0, 0], ["K", "9e", 0.5, 0, 0], ["Li", "3b", 0, 0, 0.5], ["Pa", "9d", 0.5, 0, 0.5], ["S", "6c", 0, 0, 0.236], ["S", "18h", 0.163, 0.837, 0.0983]], "relaxed_in": "r²SCAN+rVV10", "starting_structure": "a calculated one from the Alexandria database"}, "values": {"band_gap_eV": 0.0, "gap_of_one_spin_eV": 3.47}, "ground_state": {"method": "r²SCAN+rVV10", "program": "dft", "energy_above_hull_meV_per_atom": 44, "band_gap_eV": 0.0, "band_gap_with_spin_orbit_eV": 0.0, "magnetic_order": "ferromagnetic", "kind_of_order_is_decided_in_this_method": false}, "notes_on_the_results": {"notes": ["It is a half-metal in HSE06: the minority spin has a gap of 3.47 eV, with the Fermi level about 3.3 eV above the gap's lower edge.", "HSE06's state is the lower of two that were found with the d or f orbitals filled differently, by 10 meV per atom.", "In r²SCAN+rVV10 it is a half-metal too.", "The remaining notes are on the crystal's structure and ground state.", "The ground state's moments on protactinium are the spins alone, without the orbital moments that spin–orbit coupling brings. The real moments on protactinium, and their order, may be quite different, or they may vanish.", "The magnetic order is undecided, since the lowest states are too close to rank with confidence."]}, "run_times": {"this_property": ["HSE06 single point with band energies (16 atoms, 50 k-points, bands at 4 k-points, spin-polarised): 5.0 min on 16 vCPUs (AMD EPYC).", "HSE06 single point with band energies (16 atoms, 50 k-points, bands at 4 k-points, spin-polarised): 3.6 min on 32 vCPUs (Intel Xeon).", "PBEsol+U single point, 3 runs (16 atoms, 2×2×2 k-mesh, spin-polarised): 33 to 39 s each on 4 vCPUs (Intel Xeon), summing to 1.8 min.", "PBEsol+U search for the lowest filling of the orbitals (16 atoms, 2×2×2 k-mesh, spin-polarised, light settings): 2.2 min on 4 vCPUs (Intel Xeon).", "Together these used 3.5 vCPU-hours."]}}